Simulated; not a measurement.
{"formula": "KAsF6", "space_group": "R-3m", "property": "electric field gradients and quadrupole couplings", "method": {"name": "r²SCAN", "program": "dft", "known_error": "In our tests on 74 crystals, 83 quadrupole couplings of various elements lay typically 10% from the measured ones, and within 25% four times in five, though small ones can be far off."}, "notes": ["The gradients are for atoms at rest. Vzz is the tensor's principal value of largest size. A coupling is the size of eQVzz/h, for the isotope's tabulated quadrupole moment Q (Stone, IAEA, INDC(NDS)-0833, 2021).", "The remaining notes are on the crystal's structure and ground state.", "A measured crystal that otherwise matches it is reported with a distortion to a lower symmetry, which the calculated one lacks.", "The gap of a halide in r²SCAN is typically 25 to 35% too narrow, by our tests."], "structure": {"cell": {"a": 7.376, "c": 7.153}, "sites": [["K", "3a", 0, 0, 0], ["As", "3b", 0, 0, 0.5], ["F", "18h", 0.1104, 0.8896, 0.6424]], "relaxed_in": "r²SCAN", "starting_structure": "a calculated one from the Materials Project"}, "values": {"sites": {"K": {"Vzz_1e21_V_per_m2": 0.45, "asymmetry": 0.0, "isotope": "39K", "quadrupole_coupling_size_MHz": 0.656, "highest_NQR_line_MHz": 0.328}, "As": {"Vzz_1e21_V_per_m2": -0.4, "asymmetry": 0.0, "Vzz_axis": "along c", "isotope": "75As", "quadrupole_coupling_size_MHz": 3.04, "highest_NQR_line_MHz": 1.52}, "F": {"Vzz_1e21_V_per_m2": 19.6, "asymmetry": 0.09}}}, "measured": ["The measured quadrupole coupling of its As atoms is 2.87 MHz, for ⁷⁵As, at 293 K, by nuclear magnetic resonance, on a powder, for the crystal whose published structure has space group R-3 (Faucher, thesis, 2016)."], "ground_state": {"method": "r²SCAN", "program": "dft", "energy_above_hull_meV_per_atom": 0, "magnetic_order": "none"}, "notes_on_the_results": {"notes": ["By Löwdin's projections, As's p orbital along the axis of Vzz holds 0.57 electrons, and the two across it 0.56 each on average. These counts move charge from anions to cations, so they compare only between sites with like neighbours, and to about 0.03 electron. In our tests an imbalance of under 0.2 electron followed the gradient poorly."]}, "run_times": {"this_property": ["r²SCAN single point with electric field gradients (8 atoms, 325 k-points): 7 s on 4 vCPUs (AMD EPYC).", "r²SCAN single point (8 atoms, 325 k-points): 5 s on 4 vCPUs (AMD EPYC).", "Together these used 48 vCPU-seconds."]}}